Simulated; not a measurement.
{"material": "amorphous CaHfO₃ on GaN", "family": "amorphous insulators on GaN and silicon carbide", "design": {"channel": "GaN", "host": "Hf", "guest": "Ca", "share": 0.5, "nitrogen": 0}, "what": "one periodic stack of amorphous CaHfO₃ and GaN(0001), with two interfaces", "formula": "Ca22Ga120Hf22H18N120O75", "method": "Quenched from the melt with the learned potential PET-MAD, and partly relaxed in r²SCAN with the channel's inner planes held. The barriers use this stack's line-up, HSE06 edges for the channel, and dielectric-dependent PBE0 edges for the vibrating glass. The channel is two mirrored halves, whose backs are capped with hydrogen and face each other across a gap.", "check_against_measurements": {"summary": "Barriers for holes were compared with 18 photoemission values from three groups, mostly of simple oxides on GaN. A change of insulator within one group's values was 0.63 eV off, against 1.03 eV for predicting no change, but among the metal oxides alone it was hardly better than predicting no change. Barriers for electrons failed the same check (1.6 eV off, no better than no change), and oxynitrides, the interface's own dipole and the other properties are unchecked.", "properties": {"barrier for holes": {"bar": "missed, with an error in a change of 0.63 eV, where 0.5 was allowed and predicting no change gives 1.03", "least_change_taken_as_resolved": "0.65 eV"}}, "failed": {"barrier for electrons": "an error in a change of 1.63 eV, against a bar of 0.50 and 1.60 for predicting no change"}}, "known_limit": "Against 12 measured cases on GaN and SiC, ten of this method's conduction edges were within about 0.8 eV, as often high as low. MgO's was about 3 eV too low, and that of an oxide of Al and Ti 1.5 eV too high. So a change in the barrier for electrons between insulators was no better than predicting none.", "caveats": ["By our own rule, a cell is partly crystallised if its cations' strongest Bragg peak is over half a perfect crystal's. Glassy ones have 0.15 to 0.4 of it, and some lie between.", "The hybrid's gaps of these glasses can miss those of real films by about 2 eV either way. Silica's is 9.9 eV against a measured 8.9 (Afanas'ev and Stesmans, 2000), and MgO's barriers on GaN are 2.3 eV for holes and 0.1 for electrons, against a measured 1.2 and 2.8 (Supardan and colleagues, 2019)."], "against_photoemission": "This very pair wasn't compared. In the check's HfO₂ on GaN, the barrier for holes is 0.31 eV above the median of 2 series of measurements (whose values span 1.3 eV). This design may miss by another amount.", "quench_ps": 13.8, "partly_crystallised": false, "strongest_bragg_peak_of_the_cations": 0.345, "barriers_ev": {"electrons": 1.385, "holes": 1.406}, "r2scan_gap_at_one_k_point_ev": 2.193, "largest_force_left_ev_angstrom": 0.169, "structure_from_learned_potential": {"lattice_angstrom": [[9.567, 5.524, 0.0], [-9.567, 5.524, 0.0], [0.0, 0.0, 47.907]], "sites_fractional": [["Ga", 0.9952, 0.5013, 0.5847], ["Ga", 0.1689, 0.8359, 0.5881], ["Ga", 0.9995, 0.0016, 0.5874], ["Ga", 0.1601, 0.3331, 0.5852], ["Ga", 0.3349, 0.6696, 0.586], ["Ga", 0.3265, 0.1742, 0.5875], ["Ga", 0.4959, 0.5022, 0.5858], ["Ga", 0.6632, 0.8386, 0.5867], ["Ga", 0.4949, 0.0054, 0.5857], ["Ga", 0.6653, 0.3395, 0.5871], ["Ga", 0.8366, 0.6692, 0.5873], ["Ga", 0.8308, 0.1699, 0.5769], ["N", 0.1664, 0.6675, 0.5727], ["N", 0.3308, 0.0079, 0.5733], ["N", 0.1609, 0.1672, 0.5719], ["N", 0.3295, 0.5012, 0.572], ["N", 0.4992, 0.8399, 0.5722], ["N", 0.4977, 0.3361, 0.5729], ["N", 0.6666, 0.672, 0.5741], ["N", 0.8305, 0.0013, 0.5722], ["N", 0.6632, 0.1708, 0.5722], ["N", 0.8293, 0.5018, 0.5716], ["N", 0.0012, 0.8356, 0.573], ["N", 0.9972, 0.336, 0.5706], ["Ga", 0.1672, 0.6676, 0.532], ["Ga", 0.3318, 0.0009, 0.5323], ["Ga", 0.1662, 0.1662, 0.5318], ["Ga", 0.3332, 0.5006, 0.5316], ["Ga", 0.4999, 0.834, 0.5317], ["Ga", 0.4992, 0.3333, 0.5321], ["Ga", 0.6671, 0.667, 0.5325], ["Ga", 0.8335, 0.9977, 0.5309], ["Ga", 0.6637, 0.1673, 0.5307], ["Ga", 0.8325, 0.5004, 0.5315], ["Ga", 0.0005, 0.8331, 0.5325], ["Ga", 0.0022, 0.3359, 0.53], ["N", 0.0, 0.5, 0.5181], ["N", 0.1667, 0.8333, 0.5181], ["N", 0.0, 0.0, 0.5181], ["N", 0.1667, 0.3333, 0.5181], ["N", 0.3333, 0.6667, 0.5181], ["N", 0.3333, 0.1667, 0.5181], ["N", 0.5, 0.5, 0.5181], ["N", 0.6667, 0.8333, 0.5181], ["N", 0.5, 0.0, 0.5181], ["N", 0.6667, 0.3333, 0.5181], ["N", 0.8333, 0.6667, 0.5181], ["N", 0.8333, 0.1667, 0.5181], ["Ga", 0.0, 0.5, 0.4772], ["Ga", 0.1667, 0.8333, 0.4772], ["Ga", 0.0, 0.0, 0.4772], ["Ga", 0.1667, 0.3333, 0.4772], ["Ga", 0.3333, 0.6667, 0.4772], ["Ga", 0.3333, 0.1667, 0.4772], ["Ga", 0.5, 0.5, 0.4772], ["Ga", 0.6667, 0.8333, 0.4772], ["Ga", 0.5, 0.0, 0.4772], ["Ga", 0.6667, 0.3333, 0.4772], ["Ga", 0.8333, 0.6667, 0.4772], ["Ga", 0.8333, 0.1667, 0.4772], ["N", 0.1667, 0.6667, 0.4639], ["N", 0.3333, 1.0, 0.4639], ["N", 0.1667, 0.1667, 0.4639], ["N", 0.3333, 0.5, 0.4639], ["N", 0.5, 0.8333, 0.4639], ["N", 0.5, 0.3333, 0.4639], ["N", 0.6667, 0.6667, 0.4639], ["N", 0.8333, 1.0, 0.4639], ["N", 0.6667, 0.1667, 0.4639], ["N", 0.8333, 0.5, 0.4639], ["N", 0.0, 0.8333, 0.4639], ["N", 1.0, 0.3333, 0.4639], ["Ga", 0.1667, 0.6667, 0.423], ["Ga", 0.3333, 1.0, 0.423], ["Ga", 0.1667, 0.1667, 0.423], ["Ga", 0.3333, 0.5, 0.423], ["Ga", 0.5, 0.8333, 0.423], ["Ga", 0.5, 0.3333, 0.423], ["Ga", 0.6667, 0.6667, 0.423], ["Ga", 0.8333, 1.0, 0.423], ["Ga", 0.6667, 0.1667, 0.423], ["Ga", 0.8333, 0.5, 0.423], ["Ga", 0.0, 0.8333, 0.423], ["Ga", 1.0, 0.3333, 0.423], ["N", 0.0, 0.5, 0.4097], ["N", 0.1667, 0.8333, 0.4097], ["N", 0.0, 0.0, 0.4097], ["N", 0.1667, 0.3333, 0.4097], ["N", 0.3333, 0.6667, 0.4097], ["N", 0.3333, 0.1667, 0.4097], ["N", 0.5, 0.5, 0.4097], ["N", 0.6667, 0.8333, 0.4097], ["N", 0.5, 0.0, 0.4097], ["N", 0.6667, 0.3333, 0.4097], ["N", 0.8333, 0.6667, 0.4097], ["N", 0.8333, 0.1667, 0.4097], ["Ga", 0.0, 0.5, 0.3688], ["Ga", 0.1667, 0.8333, 0.3688], ["Ga", 0.0, 0.0, 0.3688], ["Ga", 0.1667, 0.3333, 0.3688], ["Ga", 0.3333, 0.6667, 0.3688], ["Ga", 0.3333, 0.1667, 0.3688], ["Ga", 0.5, 0.5, 0.3688], ["Ga", 0.6667, 0.8333, 0.3688], ["Ga", 0.5, 0.0, 0.3688], ["Ga", 0.6667, 0.3333, 0.3688], ["Ga", 0.8333, 0.6667, 0.3688], ["Ga", 0.8333, 0.1667, 0.3688], ["N", 0.1667, 0.6667, 0.3555], ["N", 0.3333, 1.0, 0.3555], ["N", 0.1667, 0.1667, 0.3555], ["N", 0.3333, 0.5, 0.3555], ["N", 0.5, 0.8333, 0.3555], ["N", 0.5, 0.3333, 0.3555], ["N", 0.6667, 0.6667, 0.3555], ["N", 0.8333, 1.0, 0.3555], ["N", 0.6667, 0.1667, 0.3555], ["N", 0.8333, 0.5, 0.3555], ["N", 0.0, 0.8333, 0.3555], ["N", 1.0, 0.3333, 0.3555], ["H", 0.3333, 1.0, 0.3342], ["H", 0.1667, 0.1667, 0.3342], ["H", 0.3333, 0.5, 0.3342], ["H", 0.5, 0.8333, 0.3342], ["H", 0.6667, 0.6667, 0.3342], ["H", 0.6667, 0.1667, 0.3342], ["H", 0.8333, 0.5, 0.3342], ["H", 0.0, 0.8333, 0.3342], ["H", 1.0, 0.3333, 0.3342], ["Ga", 0.0029, 0.503, 0.9999], ["Ga", 0.1705, 0.8362, 0.0026], ["Ga", 0.0006, 0.0089, 0.0006], ["Ga", 0.1672, 0.3353, 0.9978], ["Ga", 0.3356, 0.6686, 0.0003], ["Ga", 0.3288, 0.1655, 0.9998], ["Ga", 0.5024, 0.5018, 0.9992], ["Ga", 0.6699, 0.8366, 0.0024], ["Ga", 0.5, 0.9982, 0.0031], ["Ga", 0.6655, 0.3338, 0.0004], ["Ga", 0.8367, 0.67, 0.0015], ["Ga", 0.831, 0.1688, 0.999], ["N", 0.1681, 0.6666, 0.0144], ["N", 0.3354, 0.0037, 0.0148], ["N", 0.1683, 0.1721, 0.0136], ["N", 0.3346, 0.5001, 0.0123], ["N", 0.5007, 0.832, 0.0145], ["N", 0.4985, 0.3341, 0.0128], ["N", 0.6675, 0.6668, 0.0141], ["N", 0.834, 0.0058, 0.0142], ["N", 0.6679, 0.1693, 0.0139], ["N", 0.834, 0.5, 0.013], ["N", 0.002, 0.8401, 0.0135], ["N", 0.0, 0.3348, 0.0123], ["Ga", 0.1668, 0.6661, 0.0546], ["Ga", 0.3336, 0.0011, 0.0549], ["Ga", 0.1673, 0.1679, 0.0541], ["Ga", 0.3332, 0.4994, 0.0535], ["Ga", 0.4997, 0.8325, 0.0549], ["Ga", 0.4996, 0.3335, 0.0538], ["Ga", 0.6663, 0.666, 0.0545], ["Ga", 0.8339, 0.0014, 0.0545], ["Ga", 0.6679, 0.1676, 0.0544], ["Ga", 0.8337, 0.4997, 0.0541], ["Ga", 0.0002, 0.8347, 0.0543], ["Ga", 0.0003, 0.3333, 0.0534], ["N", 0.0, 0.5, 0.0676], ["N", 0.1667, 0.8333, 0.0676], ["N", 0.0, 0.0, 0.0676], ["N", 0.1667, 0.3333, 0.0676], ["N", 0.3333, 0.6667, 0.0676], ["N", 0.3333, 0.1667, 0.0676], ["N", 0.5, 0.5, 0.0676], ["N", 0.6667, 0.8333, 0.0676], ["N", 0.5, 0.0, 0.0676], ["N", 0.6667, 0.3333, 0.0676], ["N", 0.8333, 0.6667, 0.0676], ["N", 0.8333, 0.1667, 0.0676], ["Ga", 0.0, 0.5, 0.1084], ["Ga", 0.1667, 0.8333, 0.1084], ["Ga", 0.0, 0.0, 0.1084], ["Ga", 0.1667, 0.3333, 0.1084], ["Ga", 0.3333, 0.6667, 0.1084], ["Ga", 0.3333, 0.1667, 0.1084], ["Ga", 0.5, 0.5, 0.1084], ["Ga", 0.6667, 0.8333, 0.1084], ["Ga", 0.5, 0.0, 0.1084], ["Ga", 0.6667, 0.3333, 0.1084], ["Ga", 0.8333, 0.6667, 0.1084], ["Ga", 0.8333, 0.1667, 0.1084], ["N", 0.1667, 0.6667, 0.1218], ["N", 0.3333, 1.0, 0.1218], ["N", 0.1667, 0.1667, 0.1218], ["N", 0.3333, 0.5, 0.1218], ["N", 0.5, 0.8333, 0.1218], ["N", 0.5, 0.3333, 0.1218], ["N", 0.6667, 0.6667, 0.1218], ["N", 0.8333, 1.0, 0.1218], ["N", 0.6667, 0.1667, 0.1218], ["N", 0.8333, 0.5, 0.1218], ["N", 0.0, 0.8333, 0.1218], ["N", 1.0, 0.3333, 0.1218], ["Ga", 0.1667, 0.6667, 0.1626], ["Ga", 0.3333, 1.0, 0.1626], ["Ga", 0.1667, 0.1667, 0.1626], ["Ga", 0.3333, 0.5, 0.1626], ["Ga", 0.5, 0.8333, 0.1626], ["Ga", 0.5, 0.3333, 0.1626], ["Ga", 0.6667, 0.6667, 0.1626], ["Ga", 0.8333, 1.0, 0.1626], ["Ga", 0.6667, 0.1667, 0.1626], ["Ga", 0.8333, 0.5, 0.1626], ["Ga", 0.0, 0.8333, 0.1626], ["Ga", 1.0, 0.3333, 0.1626], ["N", 0.0, 0.5, 0.176], ["N", 0.1667, 0.8333, 0.176], ["N", 0.0, 0.0, 0.176], ["N", 0.1667, 0.3333, 0.176], ["N", 0.3333, 0.6667, 0.176], ["N", 0.3333, 0.1667, 0.176], ["N", 0.5, 0.5, 0.176], ["N", 0.6667, 0.8333, 0.176], ["N", 0.5, 0.0, 0.176], ["N", 0.6667, 0.3333, 0.176], ["N", 0.8333, 0.6667, 0.176], ["N", 0.8333, 0.1667, 0.176], ["Ga", 0.0, 0.5, 0.2169], ["Ga", 0.1667, 0.8333, 0.2169], ["Ga", 0.0, 0.0, 0.2169], ["Ga", 0.1667, 0.3333, 0.2169], ["Ga", 0.3333, 0.6667, 0.2169], ["Ga", 0.3333, 0.1667, 0.2169], ["Ga", 0.5, 0.5, 0.2169], ["Ga", 0.6667, 0.8333, 0.2169], ["Ga", 0.5, 0.0, 0.2169], ["Ga", 0.6667, 0.3333, 0.2169], ["Ga", 0.8333, 0.6667, 0.2169], ["Ga", 0.8333, 0.1667, 0.2169], ["N", 0.1667, 0.6667, 0.2302], ["N", 0.3333, 1.0, 0.2302], ["N", 0.1667, 0.1667, 0.2302], ["N", 0.3333, 0.5, 0.2302], ["N", 0.5, 0.8333, 0.2302], ["N", 0.5, 0.3333, 0.2302], ["N", 0.6667, 0.6667, 0.2302], ["N", 0.8333, 1.0, 0.2302], ["N", 0.6667, 0.1667, 0.2302], ["N", 0.8333, 0.5, 0.2302], ["N", 0.0, 0.8333, 0.2302], ["N", 1.0, 0.3333, 0.2302], ["H", 0.3333, 1.0, 0.2515], ["H", 0.1667, 0.1667, 0.2515], ["H", 0.3333, 0.5, 0.2515], ["H", 0.5, 0.8333, 0.2515], ["H", 0.6667, 0.6667, 0.2515], ["H", 0.6667, 0.1667, 0.2515], ["H", 0.8333, 0.5, 0.2515], ["H", 0.0, 0.8333, 0.2515], ["H", 1.0, 0.3333, 0.2515], ["O", 0.9696, 0.8119, 0.7358], ["Ca", 0.8728, 0.6111, 0.7097], ["Hf", 0.4543, 0.4016, 0.7773], ["O", 0.974, 0.991, 0.6245], ["O", 0.1047, 0.1755, 0.7159], ["O", 0.4026, 0.3686, 0.7356], ["O", 0.4673, 0.4355, 0.8211], ["O", 0.5786, 0.0685, 0.7504], ["O", 0.69, 0.9136, 0.7899], ["O", 0.6355, 0.9813, 0.676], ["O", 0.2082, 0.4454, 0.675], ["Hf", 0.0384, 0.9204, 0.8294], ["O", 0.9371, 0.3173, 0.85], ["Hf", 0.9792, 0.9667, 0.7127], ["O", 0.5046, 0.6181, 0.6829], ["O", 0.9225, 0.7919, 0.7986], ["O", 0.8708, 0.7632, 0.8534], ["O", 0.4375, 0.1214, 0.6968], ["O", 0.5204, 0.5219, 0.9599], ["Hf", 0.1758, 0.6782, 0.9416], ["Ca", 0.0299, 0.8532, 0.6494], ["O", 0.1711, 0.543, 0.7292], ["O", 0.8391, 0.6748, 0.9631], ["O", 0.6946, 0.5081, 0.6739], ["Ca", 0.8247, 0.4887, 0.9371], ["Hf", 0.2241, 0.7411, 0.8237], ["O", 0.3632, 0.692, 0.6241], ["Hf", 0.7541, 0.2271, 0.8279], ["O", 0.0403, 0.0981, 0.8305], ["Hf", 0.9817, 0.7165, 0.8822], ["O", 0.6873, 0.8419, 0.9643], ["O", 0.128, 0.9161, 0.8661], ["O", 0.1337, 0.7941, 0.9122], ["Hf", 0.5678, 0.4825, 0.7061], ["O", 0.3261, 0.1473, 0.9614], ["O", 0.8456, 0.3361, 0.6765], ["Ca", 0.6681, 0.6674, 0.6464], ["Hf", 0.4886, 0.1454, 0.9462], ["O", 0.1775, 0.8316, 0.9648], ["O", 0.3086, 0.8341, 0.7582], ["O", 0.6477, 0.5436, 0.7776], ["O", 0.3015, 0.4697, 0.7864], ["O", 0.4895, 0.2452, 0.7809], ["O", 0.3927, 0.7253, 0.8033], ["Ca", 0.6689, 0.2049, 0.7059], ["O", 0.0058, 0.0388, 0.9624], ["O", 0.5003, 0.0775, 0.9097], ["O", 0.5798, 0.7201, 0.8404], ["O", 0.8454, 0.2581, 0.7396], ["Hf", 0.76, 0.0831, 0.7623], ["O", 0.8282, 0.1692, 0.9597], ["Ca", 0.294, 0.9017, 0.7096], ["O", 0.5675, 0.7176, 0.9135], ["Hf", 0.9829, 0.1776, 0.9385], ["Hf", 0.6781, 0.6894, 0.9424], ["O", 0.6582, 0.8601, 0.626], ["O", 0.0528, 0.3059, 0.9025], ["O", 0.5026, 0.0207, 0.6247], ["Hf", 0.2881, 0.6401, 0.7633], ["O", 0.5093, 0.0011, 0.9649], ["O", 0.2203, 0.596, 0.9075], ["Ca", 0.0168, 0.3358, 0.7068], ["Hf", 0.2962, 0.1785, 0.712], ["Ca", 0.7666, 0.7743, 0.7647], ["O", 0.7163, 0.0343, 0.851], ["Hf", 0.5758, 0.8974, 0.8239], ["O", 0.1525, 0.9854, 0.693], ["O", 0.3289, 0.6692, 0.9617], ["O", 0.5619, 0.0679, 0.8088], ["O", 0.6657, 0.3364, 0.6252], ["O", 0.1576, 0.3332, 0.9592], ["O", 0.9936, 0.6425, 0.6718], ["O", 0.8396, 0.6544, 0.6255], ["O", 0.8569, 0.2196, 0.7952], ["O", 0.6943, 0.6639, 0.7226], ["Ca", 0.0286, 0.8754, 0.942], ["O", 0.2836, 0.0553, 0.7471], ["Ca", 0.8444, 0.0471, 0.6487], ["Hf", 0.3081, 0.3725, 0.645], ["O", 0.8556, 0.8956, 0.6802], ["Ca", 0.3348, 0.5067, 0.9327], ["Ca", 0.7209, 0.8071, 0.879], ["O", 0.831, 0.711, 0.9105], ["Ca", 0.7252, 0.5852, 0.8221], ["O", 0.8551, 0.0175, 0.9107], ["Ca", 0.1603, 0.6313, 0.6453], ["Ca", 0.9383, 0.1317, 0.8696], ["Hf", 0.3312, 0.6053, 0.6991], ["Ca", 0.6359, 0.9589, 0.932], ["O", 0.143, 0.33, 0.6229], ["O", 0.6791, 0.4044, 0.7258], ["O", 0.1242, 0.6161, 0.7905], ["Hf", 0.0744, 0.4726, 0.8787], ["O", 0.4768, 0.5052, 0.6243], ["Hf", 0.3976, 0.5644, 0.8258], ["O", 0.3946, 0.8454, 0.8483], ["O", 0.9302, 0.5159, 0.8959], ["O", 0.1855, 0.83, 0.6255], ["Hf", 0.8342, 0.4726, 0.6494], ["Ca", 0.0906, 0.8014, 0.7698], ["Ca", 0.7282, 0.368, 0.7685], ["O", 0.3436, 0.7684, 0.6794], ["O", 0.4454, 0.6947, 0.7356], ["Ca", 0.6464, 0.8291, 0.7068], ["O", 0.0123, 0.5249, 0.9608], ["O", 0.8222, 0.9764, 0.7379], ["Hf", 0.4189, 0.0414, 0.774], ["O", 0.2223, 0.4922, 0.8468], ["O", 0.3188, 0.2098, 0.6254], ["O", 0.9741, 0.4776, 0.6221], ["O", 0.3859, 0.3216, 0.6801], ["O", 0.0872, 0.6504, 0.8546], ["Ca", 0.079, 0.3178, 0.812], ["Hf", 0.4971, 0.8683, 0.6459], ["Ca", 0.4745, 0.1878, 0.6499], ["O", 0.6514, 0.3196, 0.9611], ["O", 0.7448, 0.3918, 0.819], ["O", 0.2146, 0.9104, 0.8097], ["Ca", 0.3266, 0.9324, 0.8825]]}, "structure_after_r2scan": {"lattice_angstrom": [[9.567, 5.524, 0.0], [-9.567, 5.524, 0.0], [0.0, 0.0, 47.907]], "sites_fractional": [["Ga", 0.9956, 0.4974, 0.5842], ["Ga", 0.1694, 0.8313, 0.5881], ["Ga", 0.0005, 0.9983, 0.5876], ["Ga", 0.1632, 0.3314, 0.5847], ["Ga", 0.3354, 0.6659, 0.5855], ["Ga", 0.3278, 0.1705, 0.587], ["Ga", 0.4969, 0.4988, 0.5856], ["Ga", 0.6636, 0.8338, 0.5867], ["Ga", 0.4963, 0.0011, 0.5858], ["Ga", 0.6655, 0.3351, 0.5865], ["Ga", 0.8366, 0.6642, 0.5873], ["Ga", 0.8322, 0.1677, 0.5774], ["N", 0.1669, 0.6639, 0.5725], ["N", 0.332, 0.0039, 0.5734], ["N", 0.1618, 0.1642, 0.5719], ["N", 0.3319, 0.4991, 0.5716], ["N", 0.5003, 0.8364, 0.5722], ["N", 0.4985, 0.3331, 0.5725], ["N", 0.6675, 0.6684, 0.5739], ["N", 0.8312, 0.9985, 0.5727], ["N", 0.6638, 0.1667, 0.5721], ["N", 0.8298, 0.4981, 0.5714], ["N", 0.0016, 0.8319, 0.5732], ["N", 0.999, 0.333, 0.5705], ["Ga", 0.1672, 0.6672, 0.532], ["Ga", 0.3321, 0.0005, 0.5324], ["Ga", 0.1662, 0.1658, 0.5318], ["Ga", 0.3335, 0.5004, 0.5314], ["Ga", 0.5, 0.8337, 0.5317], ["Ga", 0.4993, 0.3331, 0.532], ["Ga", 0.6672, 0.6666, 0.5325], ["Ga", 0.8335, 0.9975, 0.5312], ["Ga", 0.6639, 0.1669, 0.5308], ["Ga", 0.8325, 0.5002, 0.5315], ["Ga", 0.0006, 0.8327, 0.5326], ["Ga", 0.0022, 0.3354, 0.5301], ["N", 0.0, 0.5, 0.5181], ["N", 0.1667, 0.8333, 0.5181], ["N", 0.0, 0.0, 0.5181], ["N", 0.1667, 0.3333, 0.5181], ["N", 0.3333, 0.6667, 0.5181], ["N", 0.3333, 0.1667, 0.5181], ["N", 0.5, 0.5, 0.5181], ["N", 0.6667, 0.8333, 0.5181], ["N", 0.5, 0.0, 0.5181], ["N", 0.6667, 0.3333, 0.5181], ["N", 0.8333, 0.6667, 0.5181], ["N", 0.8333, 0.1667, 0.5181], ["Ga", 0.0, 0.5, 0.4772], ["Ga", 0.1667, 0.8333, 0.4772], ["Ga", 0.0, 0.0, 0.4772], ["Ga", 0.1667, 0.3333, 0.4772], ["Ga", 0.3333, 0.6667, 0.4772], ["Ga", 0.3333, 0.1667, 0.4772], ["Ga", 0.5, 0.5, 0.4772], ["Ga", 0.6667, 0.8333, 0.4772], ["Ga", 0.5, 0.0, 0.4772], ["Ga", 0.6667, 0.3333, 0.4772], ["Ga", 0.8333, 0.6667, 0.4772], ["Ga", 0.8333, 0.1667, 0.4772], ["N", 0.1667, 0.6667, 0.4639], ["N", 0.3333, 1.0, 0.4639], ["N", 0.1667, 0.1667, 0.4639], ["N", 0.3333, 0.5, 0.4639], ["N", 0.5, 0.8333, 0.4639], ["N", 0.5, 0.3333, 0.4639], ["N", 0.6667, 0.6667, 0.4639], ["N", 0.8333, 1.0, 0.4639], ["N", 0.6667, 0.1667, 0.4639], ["N", 0.8333, 0.5, 0.4639], ["N", 0.0, 0.8333, 0.4639], ["N", 1.0, 0.3333, 0.4639], ["Ga", 0.1667, 0.6667, 0.423], ["Ga", 0.3333, 1.0, 0.423], ["Ga", 0.1667, 0.1667, 0.423], ["Ga", 0.3333, 0.5, 0.423], ["Ga", 0.5, 0.8333, 0.423], ["Ga", 0.5, 0.3333, 0.423], ["Ga", 0.6667, 0.6667, 0.423], ["Ga", 0.8333, 1.0, 0.423], ["Ga", 0.6667, 0.1667, 0.423], ["Ga", 0.8333, 0.5, 0.423], ["Ga", 0.0, 0.8333, 0.423], ["Ga", 1.0, 0.3333, 0.423], ["N", 0.0, 0.5, 0.4097], ["N", 0.1667, 0.8333, 0.4097], ["N", 0.0, 0.0, 0.4097], ["N", 0.1667, 0.3333, 0.4097], ["N", 0.3333, 0.6667, 0.4097], ["N", 0.3333, 0.1667, 0.4097], ["N", 0.5, 0.5, 0.4097], ["N", 0.6667, 0.8333, 0.4097], ["N", 0.5, 0.0, 0.4097], ["N", 0.6667, 0.3333, 0.4097], ["N", 0.8333, 0.6667, 0.4097], ["N", 0.8333, 0.1667, 0.4097], ["Ga", 0.0, 0.5, 0.3688], ["Ga", 0.1667, 0.8333, 0.3688], ["Ga", 0.0, 0.0, 0.3688], ["Ga", 0.1667, 0.3333, 0.3688], ["Ga", 0.3333, 0.6667, 0.3688], ["Ga", 0.3333, 0.1667, 0.3688], ["Ga", 0.5, 0.5, 0.3688], ["Ga", 0.6667, 0.8333, 0.3688], ["Ga", 0.5, 0.0, 0.3688], ["Ga", 0.6667, 0.3333, 0.3688], ["Ga", 0.8333, 0.6667, 0.3688], ["Ga", 0.8333, 0.1667, 0.3688], ["N", 0.1667, 0.6667, 0.3555], ["N", 0.3333, 1.0, 0.3555], ["N", 0.1667, 0.1667, 0.3555], ["N", 0.3333, 0.5, 0.3555], ["N", 0.5, 0.8333, 0.3555], ["N", 0.5, 0.3333, 0.3555], ["N", 0.6667, 0.6667, 0.3555], ["N", 0.8333, 1.0, 0.3555], ["N", 0.6667, 0.1667, 0.3555], ["N", 0.8333, 0.5, 0.3555], ["N", 0.0, 0.8333, 0.3555], ["N", 1.0, 0.3333, 0.3555], ["H", 0.3333, 1.0, 0.3342], ["H", 0.1667, 0.1667, 0.3342], ["H", 0.3333, 0.5, 0.3342], ["H", 0.5, 0.8333, 0.3342], ["H", 0.6667, 0.6667, 0.3342], ["H", 0.6667, 0.1667, 0.3342], ["H", 0.8333, 0.5, 0.3342], ["H", 0.0, 0.8333, 0.3342], ["H", 1.0, 0.3333, 0.3342], ["Ga", 0.0022, 0.5005, 0.9999], ["Ga", 0.1711, 0.8344, 0.0019], ["Ga", 0.0017, 0.0062, 0.0004], ["Ga", 0.1671, 0.3329, 0.9977], ["Ga", 0.3358, 0.6666, 0.0001], ["Ga", 0.3296, 0.1639, 0.9992], ["Ga", 0.5024, 0.4996, 0.9991], ["Ga", 0.6706, 0.8348, 0.002], ["Ga", 0.501, 0.9964, 0.0025], ["Ga", 0.6653, 0.3312, 0.0], ["Ga", 0.8368, 0.6683, 0.0014], ["Ga", 0.8317, 0.1665, 0.9984], ["N", 0.1684, 0.6648, 0.0141], ["N", 0.3361, 0.0018, 0.0143], ["N", 0.1693, 0.1702, 0.0134], ["N", 0.3347, 0.4983, 0.0122], ["N", 0.5014, 0.8305, 0.0142], ["N", 0.499, 0.3322, 0.0126], ["N", 0.6675, 0.6651, 0.0139], ["N", 0.835, 0.004, 0.0138], ["N", 0.6687, 0.1674, 0.0136], ["N", 0.8335, 0.498, 0.0129], ["N", 0.003, 0.8379, 0.0134], ["N", 0.0001, 0.3326, 0.0122], ["Ga", 0.1669, 0.6661, 0.0544], ["Ga", 0.3337, 0.0009, 0.0546], ["Ga", 0.1675, 0.1678, 0.0539], ["Ga", 0.3332, 0.4991, 0.0534], ["Ga", 0.4997, 0.8325, 0.0547], ["Ga", 0.4995, 0.3331, 0.0537], ["Ga", 0.6662, 0.6659, 0.0544], ["Ga", 0.834, 0.0014, 0.0543], ["Ga", 0.6679, 0.1673, 0.0542], ["Ga", 0.8334, 0.4993, 0.0541], ["Ga", 0.0005, 0.8346, 0.0542], ["Ga", 0.0002, 0.3329, 0.0534], ["N", 0.0, 0.5, 0.0676], ["N", 0.1667, 0.8333, 0.0676], ["N", 0.0, 0.0, 0.0676], ["N", 0.1667, 0.3333, 0.0676], ["N", 0.3333, 0.6667, 0.0676], ["N", 0.3333, 0.1667, 0.0676], ["N", 0.5, 0.5, 0.0676], ["N", 0.6667, 0.8333, 0.0676], ["N", 0.5, 0.0, 0.0676], ["N", 0.6667, 0.3333, 0.0676], ["N", 0.8333, 0.6667, 0.0676], ["N", 0.8333, 0.1667, 0.0676], ["Ga", 0.0, 0.5, 0.1084], ["Ga", 0.1667, 0.8333, 0.1084], ["Ga", 0.0, 0.0, 0.1084], ["Ga", 0.1667, 0.3333, 0.1084], ["Ga", 0.3333, 0.6667, 0.1084], ["Ga", 0.3333, 0.1667, 0.1084], ["Ga", 0.5, 0.5, 0.1084], ["Ga", 0.6667, 0.8333, 0.1084], ["Ga", 0.5, 0.0, 0.1084], ["Ga", 0.6667, 0.3333, 0.1084], ["Ga", 0.8333, 0.6667, 0.1084], ["Ga", 0.8333, 0.1667, 0.1084], ["N", 0.1667, 0.6667, 0.1218], ["N", 0.3333, 1.0, 0.1218], ["N", 0.1667, 0.1667, 0.1218], ["N", 0.3333, 0.5, 0.1218], ["N", 0.5, 0.8333, 0.1218], ["N", 0.5, 0.3333, 0.1218], ["N", 0.6667, 0.6667, 0.1218], ["N", 0.8333, 1.0, 0.1218], ["N", 0.6667, 0.1667, 0.1218], ["N", 0.8333, 0.5, 0.1218], ["N", 0.0, 0.8333, 0.1218], ["N", 1.0, 0.3333, 0.1218], ["Ga", 0.1667, 0.6667, 0.1626], ["Ga", 0.3333, 1.0, 0.1626], ["Ga", 0.1667, 0.1667, 0.1626], ["Ga", 0.3333, 0.5, 0.1626], ["Ga", 0.5, 0.8333, 0.1626], ["Ga", 0.5, 0.3333, 0.1626], ["Ga", 0.6667, 0.6667, 0.1626], ["Ga", 0.8333, 1.0, 0.1626], ["Ga", 0.6667, 0.1667, 0.1626], ["Ga", 0.8333, 0.5, 0.1626], ["Ga", 0.0, 0.8333, 0.1626], ["Ga", 1.0, 0.3333, 0.1626], ["N", 0.0, 0.5, 0.176], ["N", 0.1667, 0.8333, 0.176], ["N", 0.0, 0.0, 0.176], ["N", 0.1667, 0.3333, 0.176], ["N", 0.3333, 0.6667, 0.176], ["N", 0.3333, 0.1667, 0.176], ["N", 0.5, 0.5, 0.176], ["N", 0.6667, 0.8333, 0.176], ["N", 0.5, 0.0, 0.176], ["N", 0.6667, 0.3333, 0.176], ["N", 0.8333, 0.6667, 0.176], ["N", 0.8333, 0.1667, 0.176], ["Ga", 0.0, 0.5, 0.2169], ["Ga", 0.1667, 0.8333, 0.2169], ["Ga", 0.0, 0.0, 0.2169], ["Ga", 0.1667, 0.3333, 0.2169], ["Ga", 0.3333, 0.6667, 0.2169], ["Ga", 0.3333, 0.1667, 0.2169], ["Ga", 0.5, 0.5, 0.2169], ["Ga", 0.6667, 0.8333, 0.2169], ["Ga", 0.5, 0.0, 0.2169], ["Ga", 0.6667, 0.3333, 0.2169], ["Ga", 0.8333, 0.6667, 0.2169], ["Ga", 0.8333, 0.1667, 0.2169], ["N", 0.1667, 0.6667, 0.2302], ["N", 0.3333, 1.0, 0.2302], ["N", 0.1667, 0.1667, 0.2302], ["N", 0.3333, 0.5, 0.2302], ["N", 0.5, 0.8333, 0.2302], ["N", 0.5, 0.3333, 0.2302], ["N", 0.6667, 0.6667, 0.2302], ["N", 0.8333, 1.0, 0.2302], ["N", 0.6667, 0.1667, 0.2302], ["N", 0.8333, 0.5, 0.2302], ["N", 0.0, 0.8333, 0.2302], ["N", 1.0, 0.3333, 0.2302], ["H", 0.3333, 1.0, 0.2515], ["H", 0.1667, 0.1667, 0.2515], ["H", 0.3333, 0.5, 0.2515], ["H", 0.5, 0.8333, 0.2515], ["H", 0.6667, 0.6667, 0.2515], ["H", 0.6667, 0.1667, 0.2515], ["H", 0.8333, 0.5, 0.2515], ["H", 0.0, 0.8333, 0.2515], ["H", 1.0, 0.3333, 0.2515], ["O", 0.9713, 0.7807, 0.7351], ["Ca", 0.867, 0.579, 0.7096], ["Hf", 0.4426, 0.3682, 0.7783], ["O", 0.977, 0.9846, 0.6248], ["O", 0.0969, 0.1454, 0.7156], ["O", 0.3979, 0.3386, 0.7361], ["O", 0.4609, 0.4079, 0.8222], ["O", 0.57, 0.0422, 0.7523], ["O", 0.6827, 0.8824, 0.79], ["O", 0.6341, 0.9599, 0.6768], ["O", 0.2036, 0.4232, 0.6753], ["Hf", 0.0327, 0.8897, 0.8277], ["O", 0.9319, 0.2965, 0.8497], ["Hf", 0.9728, 0.9353, 0.7129], ["O", 0.4974, 0.5892, 0.6828], ["O", 0.9148, 0.7531, 0.798], ["O", 0.8669, 0.7407, 0.8528], ["O", 0.4291, 0.0915, 0.6956], ["O", 0.5195, 0.5168, 0.9597], ["Hf", 0.1723, 0.6681, 0.9417], ["Ca", 0.0258, 0.8365, 0.6493], ["O", 0.1685, 0.516, 0.7297], ["O", 0.8387, 0.6718, 0.963], ["O", 0.6891, 0.482, 0.6739], ["Ca", 0.8217, 0.4843, 0.9367], ["Hf", 0.2212, 0.7105, 0.8246], ["O", 0.3626, 0.6829, 0.6236], ["Hf", 0.7428, 0.1969, 0.8288], ["O", 0.0307, 0.0619, 0.8296], ["Hf", 0.9775, 0.6956, 0.8814], ["O", 0.6864, 0.8357, 0.9638], ["O", 0.1297, 0.887, 0.8633], ["O", 0.1278, 0.779, 0.9115], ["Hf", 0.563, 0.4537, 0.7067], ["O", 0.3287, 0.1449, 0.9607], ["O", 0.8389, 0.3107, 0.6756], ["Ca", 0.6693, 0.652, 0.6478], ["Hf", 0.4891, 0.1399, 0.9455], ["O", 0.1757, 0.8247, 0.9641], ["O", 0.2955, 0.7983, 0.7573], ["O", 0.6365, 0.5083, 0.7776], ["O", 0.2989, 0.445, 0.7866], ["O", 0.4696, 0.2076, 0.7825], ["O", 0.391, 0.7008, 0.8034], ["Ca", 0.6606, 0.1702, 0.7052], ["O", 0.0092, 0.031, 0.9622], ["O", 0.4989, 0.0733, 0.9087], ["O", 0.5741, 0.6921, 0.8409], ["O", 0.8378, 0.2213, 0.7383], ["Hf", 0.7514, 0.0522, 0.7625], ["O", 0.8297, 0.1605, 0.959], ["Ca", 0.2782, 0.8717, 0.7094], ["O", 0.5669, 0.7104, 0.9131], ["Hf", 0.9855, 0.1678, 0.9383], ["Hf", 0.677, 0.6827, 0.9421], ["O", 0.6566, 0.8469, 0.6261], ["O", 0.0566, 0.2894, 0.9017], ["O", 0.5029, 0.008, 0.6249], ["Hf", 0.2909, 0.6143, 0.763], ["O", 0.5108, 0.9969, 0.9642], ["O", 0.2135, 0.582, 0.9075], ["Ca", 0.013, 0.3083, 0.7066], ["Hf", 0.2899, 0.1514, 0.7113], ["Ca", 0.7581, 0.7409, 0.7648], ["O", 0.7165, 0.0055, 0.8513], ["Hf", 0.5722, 0.8704, 0.8242], ["O", 0.1453, 0.9604, 0.6919], ["O", 0.328, 0.6636, 0.9614], ["O", 0.5547, 0.0379, 0.8102], ["O", 0.6643, 0.3225, 0.6244], ["O", 0.1568, 0.3274, 0.959], ["O", 0.9904, 0.6216, 0.6717], ["O", 0.8373, 0.6414, 0.6252], ["O", 0.842, 0.1963, 0.7948], ["O", 0.6928, 0.6374, 0.7221], ["Ca", 0.0255, 0.866, 0.9408], ["O", 0.2812, 0.0274, 0.7458], ["Ca", 0.8415, 0.0278, 0.6503], ["Hf", 0.3129, 0.3629, 0.6451], ["O", 0.85, 0.8675, 0.6801], ["Ca", 0.3341, 0.5002, 0.9326], ["Ca", 0.7208, 0.7926, 0.8782], ["O", 0.824, 0.6902, 0.9098], ["Ca", 0.7151, 0.5525, 0.8225], ["O", 0.8609, 0.0041, 0.9106], ["Ca", 0.1588, 0.6155, 0.6451], ["Ca", 0.9455, 0.1143, 0.8681], ["Hf", 0.3274, 0.5817, 0.6991], ["Ca", 0.64, 0.954, 0.9315], ["O", 0.1549, 0.3335, 0.6223], ["O", 0.6732, 0.3727, 0.7255], ["O", 0.1197, 0.5718, 0.7922], ["Hf", 0.0675, 0.4525, 0.8789], ["O", 0.4799, 0.4968, 0.6241], ["Hf", 0.3932, 0.5381, 0.8263], ["O", 0.3887, 0.8186, 0.8489], ["O", 0.9229, 0.4952, 0.8958], ["O", 0.183, 0.8169, 0.6252], ["Hf", 0.8312, 0.4513, 0.6494], ["Ca", 0.0712, 0.7428, 0.77], ["Ca", 0.7059, 0.3212, 0.7685], ["O", 0.3419, 0.746, 0.6795], ["O", 0.4456, 0.6671, 0.7357], ["Ca", 0.6423, 0.8023, 0.7069], ["O", 0.0085, 0.518, 0.9608], ["O", 0.8156, 0.9438, 0.7382], ["Hf", 0.3991, 0.0043, 0.7748], ["O", 0.2168, 0.4815, 0.8463], ["O", 0.3215, 0.2019, 0.6249], ["O", 0.9726, 0.4663, 0.6213], ["O", 0.3825, 0.2981, 0.6801], ["O", 0.0744, 0.6217, 0.8538], ["Ca", 0.0672, 0.337, 0.8084], ["Hf", 0.4954, 0.8544, 0.646], ["Ca", 0.4737, 0.1751, 0.65], ["O", 0.6511, 0.3135, 0.9607], ["O", 0.7322, 0.3594, 0.8192], ["O", 0.2122, 0.8755, 0.807], ["Ca", 0.3259, 0.9138, 0.8825]]}, "definitions": "The barrier for holes is the channel's valence edge less the insulator's, and that for electrons is the insulator's conduction edge less the channel's. By our own rule, the glass's valence edge passes over one filled level for every 20 anions, which in oxides usually puts it 0.2 to 0.7 eV under the highest, and with nitrogen can put it further. Its conduction edge passes over up to as many empty levels that are spread over fewer than ten atoms.", "run_times": ["r²SCAN and HSE06 on the channel's crystal (4 atoms): 11 s on 16 vCPUs (Intel Xeon).", "melt, quench and vibrations of the glass with PET-MAD, 6 runs (105 atoms): 2,150 to 2,675 s each on 4 vCPUs (AMD EPYC).", "r²SCAN relaxation of the glass in the DFT code, 6 runs (105 atoms): 153 to 1,442 s each on 16 vCPUs (AMD EPYC, Intel Xeon).", "levels of the glass in the DFT code, once with HSE06 and twice with dielectric-dependent PBE0, 6 runs (105 atoms): 426 to 1,017 s each on 16 vCPUs (AMD EPYC, Intel Xeon).", "melt and quench of the insulator on the channel with PET-MAD, 10 runs (287 atoms): 687 to 2,300 s each on 16 vCPUs (AMD EPYC, Intel Xeon).", "r²SCAN relaxation of the stack in the DFT code, 10 runs (377 atoms): 461 to 1,444 s each on 16 vCPUs (AMD EPYC, Intel Xeon)."]}